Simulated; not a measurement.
{"step": "Ti(N(CH3)2)(NH3)(Cp)* → Ti(NH3)(Cp)* + N(CH3)2*", "abbreviations": {"Cp": "cyclopentadienyl, C5H5"}, "face": "TiN(100)", "about": "Part of a network of reactions for the thermal atomic layer deposition of TiN on itself. The slab was cut from the crystal at rev-vdW-DF2's lattice (a = 4.230 Å), and is 6.4 Å thick, with its lowest 50% of atoms held and N and Ti outermost. In rev-vdW-DF2 it had the lowest surface energy of 6 endings with the film's own formula, of 6 low-index faces that aren't polar, each in its smallest cell. In rev-vdW-DF2's tests of this slab with Cl, CO and an adatom, a finer k-mesh than the energies' moved an energy of adsorption by up to 0.03 eV (1.4%), a wider cell (where the site was the same) by 0.010 eV (0.5%), and more held layers by 0.12 eV (6.2%), where the percentages are of those energies' mean size. Its low work function can bring the program's warning of density in the vacuum, but 7.5 Å more vacuum moved the energies of NH₃, NH₂ and Br by under 0.001 eV (0.1% of their binding). Vibrations are taken on a rigid slab, so by the reduced mass the stretch of a bond to one of its N, other than H's, can be a quarter or more too low.", "method": "Plane-wave PAW DFT in our DFT code. rev-vdW-DF2 made the structures and vibrations, from starts that learned potentials proposed, and r²SCAN+rVV10, optB88-vdW and RPBE are single points on those structures. optB88-vdW is close kin to rev-vdW-DF2, so their agreement shows little, and RPBE has no dispersion, so it binds large fragments too weakly. A star marks what is adsorbed. Each fragment is alone in its cell on a clean face, where a film that grows is crowded and rough. Energies are electronic, with no zero-point energy unless they say so. The slab is Ti60N60, with its lowest 60 atoms held, in a cell of 1.34 nm² by 25 Å, with a dipole correction. Its k-mesh is 2×2 shifted for structures and 2×2 shifted for energies, which are extrapolated from a Gaussian smearing of 0.2 eV. Each energy had a search for lower electronic states. rev-vdW-DF2's also tested for a magnet, and the other methods have spin only where it found one. Wavenumbers are with the slab held still, so by the reduced mass the stretch of a bond to one of its atoms is too low, by up to about half where that atom is much the lighter. Reactants and products are each at their lowest found, and apart, from runs that aren't among those timed here. Atoms count as bonded within 1.22 times the sum of their covalent radii plus 0.1 Å, and hollows of different stacking aren't told apart.", "search": "The learned potential PET-MAD began 18 scans and 40 guesses with the bonds half made, and refined the lowest, which it also tried at 24 other places. Another learned potential climbed from 32 copies of the lowest tops. DFT tried 3 of the lowest paths, and a lower one may exist. Moves between sites and conformers are taken to be faster than the step. One calculator jumped between all these structures, which is the likely cause of any warning on its trajectory's energy.", "known_errors": ["Against 15 barriers of small molecules on Ru, Rh, Ir and NiAl, derived from measurements (three are those of functionals that match molecular beams, one of them RPBE), the mean absolute error was 0.41 eV (46% of the mean size) in rev-vdW-DF2, 0.50 (55%) in r²SCAN+rVV10, 0.35 (39%) in optB88-vdW and 0.16 (18%) in RPBE. On average rev-vdW-DF2 put the 7 from the gas 0.56 eV (77%) too low, the 5 splittings on the surface 0.29 eV (31%) too low and the 3 recombinations 0.28 eV (22%) too high. In rev-vdW-DF2, 29 differences between them of over 0.2 eV (0.87 on average) were 58% off, and 86% had the right sign. So rev-vdW-DF2 missed our pass mark (0.2 eV and 25%, with differences under 50% off and 85% right in sign). RPBE met it. Trends between faces are barely tested. No measured case had a halogen, a precursor or a large ligand, or was on Mo or a silicide.", "In all 26 whole reactions that were checked against tabulated enthalpies (of metal halides, carbonyls and RuO₄), all four methods put the way from the gaseous precursor to the film too far uphill, by a mean 1.6 to 1.9 eV a molecule (47% to 57% of the mean size). Their spread doesn't show this error, and how it's shared among the steps is unknown.", "A random 162 steps were searched again on PET-MAD alone, about three times as hard and from another seed. In rev-vdW-DF2 its top was over 0.1 eV lower (about 14% of a typical barrier) in 24, and that much higher in 11. Only 10 of the lower ones were converged saddles that lead to the products, and those were at most 0.5 eV lower.", "As a test of the program alone, VASP made r²SCAN+rVV10 single points on the same structures for 1099 steps of smaller fragments without spin. Its barriers differed from our DFT code's by a mean 0.004 eV (0.6% of their mean size), and by at most 0.03."], "outcome": "The top is a saddle that was converged on DFT's forces, with a negative curvature along its mode. DFT relaxations from its two sides gave the structures before and after it. Those could stop at 0.05 eV/Å, so either may be a shelf and no true minimum.", "reaction_energy_eV": {"rev-vdW-DF2": 0.93, "r²SCAN+rVV10": 1.01, "optB88-vdW": 0.93, "RPBE": 0.57, "range": "0.44 eV, 51% of their mean size (0.08 eV without RPBE)", "signs": "agree"}, "in_rev-vdW-DF2": {"apart": {"Ti(N(CH3)2)(NH3)(Cp)*": "Ti to 1 N and 4 Ti; N to 1 Ti (×2)", "Ti(NH3)(Cp)*": "Ti to 1 N and 4 Ti", "N(CH3)2*": "N to 1 Ti"}, "along_the_path": {"before": {"eV_against_the_top_on_the_structures_mesh": -1.41, "parting_Ti1–N6_Å": 2.13, "bonded": "Ti to 1 N and 4 Ti; N to 1 Ti (×2)"}, "top": {"eV_against_the_top_on_the_structures_mesh": 0.0, "parting_Ti1–N6_Å": 3.04, "bonded": "Ti to 1 N and 4 Ti; N to 2 Ti"}, "after": {"eV_against_the_top_on_the_structures_mesh": -0.58, "parting_Ti1–N6_Å": 4.73, "bonded": "Ti to 1 N and 4 Ti; N to 1 Ti"}}, "at_the_top": {"bonds_to_the_slab_Å": {"Ti1–N(s)": [2.0], "Ti1–Ti(s)": [2.83, 2.98, 3.11, 3.2], "N6–Ti(s)": [2.45, 2.5]}, "own_bonds_Å": {"C2–N6": 1.46, "N6–C7": 1.46, "Ti1–C11": 2.37, "Ti1–C13": 2.39, "C11–C13": 1.42, "Ti1–C15": 2.36, "C13–C15": 1.42, "Ti1–C17": 2.31, "C15–C17": 1.43, "Ti1–C19": 2.32, "C11–C19": 1.42, "C17–C19": 1.43, "Ti1–N21": 2.29}, "bader_charge_e": 0.02, "bader_charges_e": {"Ti1": 1.35, "C2": 0.33, "N6": -1.1, "C7": 0.33, "C11": -0.15, "C13": -0.14, "C15": -0.17, "C17": -0.25, "C19": -0.15, "N21": -1.13}, "work_function_eV": {"clean": 3.18, "with_it": 2.8}, "d_band_centre_of_the_bonded_atoms_when_clean_eV": 0.79, "moment_of_the_cell_μB": 1.08, "largest_move_of_a_slab_atom_Å": 0.18, "wavenumbers_cm-1": "151i 55 65 94 100 109 125 133 142 179 191 204 218 233 257 279 289 327 352 365 370 457 546 587 591 610 744 759 792 808 821 862 887 913 975 990 1010 1031 1045 1066 1100 1101 1110 1166 1221 1227 1332 1350 1360 1381 1400 1405 1412 1423 1435 1449 1563 1588 2770 2829 2837 2864 2935 2968 2991 3106 3121 3142 3144 3160 3331 3403", "structure_Å": "Ti1 0.00 0.00 2.02; C2 -1.80 -3.29 2.84; H3 -2.73 -3.07 2.32; H4 -1.82 -4.37 3.11; H5 -1.80 -2.73 3.80; N6 -0.64 -2.97 2.01; C7 0.55 -3.30 2.80; H8 1.47 -3.10 2.22; H9 0.56 -4.37 3.09; H10 0.61 -2.73 3.76; C11 -0.89 -0.04 4.21; H12 -0.75 -0.91 4.85; C13 -0.04 1.09 4.14; H14 0.87 1.25 4.72; C15 -0.55 1.99 3.16; H16 -0.14 2.96 2.90; C17 -1.74 1.40 2.62; H18 -2.49 1.93 2.02; C19 -1.94 0.14 3.27; H20 -2.77 -0.54 3.08; N21 2.14 -0.56 2.60; H22 2.10 -0.97 3.54; H23 2.78 -1.17 2.06; H24 2.62 0.35 2.66; Ti(s) -1.86 1.36 -0.08; Ti(s) 1.11 2.13 -0.10; Ti(s) -1.09 -1.66 -0.01; Ti(s) 1.85 -0.83 -0.16; N(s) 0.00 0.24 0.02; Ti(s) -0.39 -4.38 -0.03"}}, "notes": ["Whatever has over nine atoms other than H is in a wider cell than the rest. Each energy is taken against its own cell's clean slab."], "run_times": ["a search for a fragment's poses with the learned potential PET-MAD (144 atoms): 1,843 s on 16 vCPUs (Intel Xeon).", "a search for a step's saddles with the learned potential PET-MAD (144 atoms): 4,433 s on 16 vCPUs (Intel Xeon).", "rev-vdW-DF2 search for a saddle and its ends in our DFT code, with the learned potential PET-MAD choosing the steps, 2 runs (144 atoms): 4,106 to 8,602 s each on 16 vCPUs (Intel Xeon).", "rev-vdW-DF2 relaxation of a slab in our DFT code (120 atoms): 53 s on 16 vCPUs (AMD EPYC).", "rev-vdW-DF2 single point on a slab in our DFT code, with a search for lower electronic states, 3 runs (120 to 144 atoms): 85 to 949 s each on 16 vCPUs (AMD EPYC, Intel Xeon).", "r²SCAN+rVV10 single point on a slab in our DFT code, with a search for lower electronic states, 2 runs (120 to 144 atoms): 297 to 675 s each on 16 vCPUs (AMD EPYC, Intel Xeon).", "optB88-vdW single point on a slab in our DFT code, with a search for lower electronic states, 2 runs (120 to 144 atoms): 63 to 437 s each on 16 vCPUs (AMD EPYC).", "RPBE single point on a slab in our DFT code, with a search for lower electronic states, 2 runs (120 to 144 atoms): 45 to 378 s each on 16 vCPUs (Intel Xeon).", "searches for saddles and their ends with a learned potential, and not DFT (144 atoms): 28 s on one shared H100.", "rev-vdW-DF2 force constants of an adsorbate by finite differences in our DFT code, 4 runs (144 atoms): 1,276 to 2,621 s each on 16 vCPUs (AMD EPYC, Intel Xeon)."]}